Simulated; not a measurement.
{"material": "amorphous As₃₄Ge₃₀Te₃₆", "family": "selector and phase-change alloys", "design": {"base": "Ge", "second": "Te", "second_percent": 36, "third": "As", "third_percent": 34, "fourth": null, "fourth_percent": 0}, "nominal_atomic_percent": {"As": 34.0, "Ge": 30.0, "Te": 36.0}, "method": "A learned potential (a NEP) cooled 6 melts of about 100 atoms (starting temperature 1200 K) at 0.7 K/ps, under 0.3 GPa, and another, PET-MAD, annealed them. r²SCAN+rVV10 then relaxed each glass's atoms and volume at 0 K. The melts were cooled under a load, which was chosen to bring six trial glasses near their measured densities. So fast a quench leaves more disorder than a real glass has, and the composition may really crystallise or unmix. The cells were relaxed in r²SCAN+rVV10 at one k-point, without spin, first by VASP and then more tightly by our DFT code, which moved a cell's atoms by up to 0.30 Å. The density, the neighbours, the spectrum and HSE06's levels are our DFT code's, of the cells as it left them. The moduli, the formation energy and any dielectric constant are VASP's, of the cells as VASP had left them. A cell counts as relaxed if no force is over 0.15 eV/Å. A learned potential proposes how the ions follow a strain or a field, and directions in which it slides are pinned. That can leave one cell's modulus a fifth too high. The moduli are Voigt's averages, an upper bound. Neighbours are counted within 0.4 Å of the sum of their covalent radii but not across four-membered rings, and their means are over the atoms. The mean bond length averages each kind of bond's median. The formation energy is from the elements' crystals and molecules, whose runs had their own cutoff and k-meshes, with no correction. The electrons' responses are plain r²SCAN's. The spectrum is our DFT code's, of independent electrons on a 2×2×2 mesh, with the empty bands raised by HSE06's shift. Tauc's line is fitted where α is 100,000 to 400,000 per cm. The index is at 1550 nm, from that spectrum alone. The index leaves out the defects' absorption, below the Tauc gap or under 0.25 eV in r²SCAN. From that cut up to the foot of the range of Tauc's fit, or to 0.2 eV above the cut if that is higher, ε₂ is capped by a curve of Tauc's form, (1 − cut/E)², which is scaled to meet the spectrum there, so that ε₂ falls to zero with no step. That shape is a choice. The index's standard error holds the cut and the cap still. A nearly gapless cell's index can be a fifth from the others'. In plain r²SCAN the mean gap of the cells is 0.47 eV at Γ, but 0.32 eV on the spectrum's mesh, so a gap at Γ can overstate a cell's band gap.", "check_against_measurements": {"summary": "Against measurements on chalcogenide films and glasses, this method's mean error, and its root-mean-square error in a change, were: density 3% low and 4% (32 cases, and 1 with no value); Young's modulus 14% low and 20% (32 cases); index 7% high and 11% (18 cases); dielectric constant κ 4% high and 24% (8 cases, and 2 with no value); Tauc gap 22% low and 29% (27 cases). Over amorphous materials of all sorts, they were 1% high and 2% for 50 bond lengths, and 1% high and 13% for 53 coordination numbers. Between like materials the Tauc gap did no better than predicting no change. There were too few cases to judge dielectric constant κ. No formation energy or thermal conductivity was compared. The check didn't have the cap on the spectrum, or our DFT code's relaxation, spectra and levels, so the errors with those are untested.", "properties": {"density": {"bar": "met", "least_change_taken_as_resolved": "10%"}, "Young's modulus": {"bar": "missed, with an error in a change of 20%, against a bar of 13% and 44% for predicting no change", "least_change_taken_as_resolved": "22%"}, "refractive index": {"bar": "missed, with an error in a change of 11%, against a bar of 3.5% and 22% for predicting no change", "least_change_taken_as_resolved": "13%"}, "mean bond length": {"bar": "missed, with an error in a change of 2.7% among films, against a bar of 2% and 22% for predicting no change", "least_change_taken_as_resolved": "4%"}, "mean coordination number": {"bar": "missed, with an error in a change of 13% (15% among films), against a bar of 10% and 69% for predicting no change", "least_change_taken_as_resolved": "17%"}}, "failed": {"Tauc gap, between like materials": "an error in a change of 29%, against a bar of 9% and 24% for predicting no change"}}, "density_g_per_cm3": {"mean": 5.24, "standard_error": 0.035, "cells": 6}, "youngs_modulus_gpa": null, "refractive_index": {"mean": 4.263, "standard_error": 0.075, "cells": 6}, "tauc_gap_ev": {"mean": 0.662, "standard_error": 0.066, "cells": 6}, "mean_coordination": {"mean": 2.963, "standard_error": 0.013, "cells": 6}, "mean_bond_length_angstrom": {"mean": 2.574, "standard_error": 0.003, "cells": 6}, "formation_energy_ev_per_atom": {"mean": 0.076, "standard_error": 0.003, "cells": 6}, "reuss_lower_bound_on_youngs_modulus_gpa": null, "neighbours": {"As": {"As": {"number": 1.422, "median_distance_angstrom": 2.487}, "Ge": {"number": 1.157, "median_distance_angstrom": 2.487}, "Te": {"number": 0.485, "median_distance_angstrom": 2.645}}, "Ge": {"As": {"number": 1.311, "median_distance_angstrom": 2.487}, "Ge": {"number": 0.411, "median_distance_angstrom": 2.5}, "Te": {"number": 2.022, "median_distance_angstrom": 2.645}}, "Te": {"As": {"number": 0.458, "median_distance_angstrom": 2.645}, "Ge": {"number": 1.685, "median_distance_angstrom": 2.645}, "Te": {"number": 0.074, "median_distance_angstrom": 2.948}}}, "spectrum": {"note": "Near and below the gap it includes the defect states that so fast a quench leaves. There one cell's transition can dominate, and so coarse a mesh can exaggerate it.", "photon_energy_ev": [0.2, 0.7, 1.2, 1.7, 2.2, 2.7, 3.2, 3.7], "epsilon_2": [0.0, 2.584, 6.357, 10.437, 13.308, 14.268, 15.089, 14.863]}, "each_cells_hse06_gap_between_levels_at_gamma_ev": [0.93, 0.685, 0.677, 0.732, 0.629, 0.565], "hse06_shift_of_the_spectrum_ev": 0.296, "each_cells_refractive_index": [4.307, 4.046, 4.519, 4.267, 4.369, 4.054], "notes_on_the_results": {"why_null": "Values of youngs_modulus_gpa and reuss_lower_bound_on_youngs_modulus_gpa that aren't known to be sound are left out.", "remarks": ["Cell 2 gave no response to a field. As VASP had left it, its gap in r²SCAN is under 0.25 eV, which is too narrow for a finite field.", "Cell 3 gave no response to a field. As VASP had left it, its ε∞ was very uneven or far too large, as a level in the gap can make it, and is left out.", "Cell 4 gave no response to a field. As VASP had left it, its ε∞ was very uneven or far too large, as a level in the gap can make it, and is left out.", "HSE06's highest filled and lowest empty levels at Γ may be a defect's.", "HSE06's shift is how much further apart it puts the six levels on each side of the gap, on average, than r²SCAN does.", "Tauc's line is fitted to the cells' mean r²SCAN spectrum of independent electrons, raised by HSE06's shift, where α is 100,000 to 400,000 cm⁻¹.", "The cells that have a spectrum have a mean density of 5.240 g/cm³.", "These cells' mean spectrum absorbs at the index's wavelength (α is about 40,000 cm⁻¹, before any cap), so that figure is the real part.", "The index depends on the place and the shape of its cut. With a linear ramp from 0.2 eV below the cut to 0.2 eV above it, in place of the cap, it would be 4.353."]}, "run_times": ["melt and quench on a learned NEP in LAMMPS, and an anneal on PET-MAD-S 1.6, 6 runs (100 atoms): 969 to 1,066 s each on 4 vCPUs (AMD EPYC, Intel Xeon).", "r²SCAN+rVV10 relaxation in our DFT code, 6 runs (100 atoms): 69 to 166 s each on 8 vCPUs (AMD EPYC, Intel Xeon).", "r²SCAN optical spectrum and HSE06 levels in our DFT code, 6 runs (100 atoms): 125 to 396 s each on 16 vCPUs (AMD EPYC, Intel Xeon)."]}